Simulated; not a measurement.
{"formula": "FrEuW2O8", "space_group": "C2/c", "property": "relaxed structure and formation energy", "method": {"name": "r²SCAN+U (U = 3 eV on W)", "program": "dft", "known_error": "On oxides and halides with a U in our tests, it missed measured formation enthalpies by 0.03 eV per atom and volumes by 1% on average."}, "notes": ["DFT took every step of the relaxation. No distortion of lower symmetry was looked for, except any that an order of spins or orbitals brings, so the crystal may be unstable against one.", "The values with spin–orbit coupling rest on a further run, with no atom moved and the spins started along c. All the others leave it out.", "The hull is built from a list of measured and predicted phases of these elements, in the same method. Most of those were relaxed by a learned potential and then loosely by DFT, which in a few left the potential's cell as it was.", "The energies of the metals with a U, and of O₂, F₂ and Cl₂, each have a shift that is fitted to measured formation enthalpies.", "A label such as O1 counts that element's sites, in the structure's order.", "Nearly all the compounds of Fr from which the hull is built are copies of like elements' compounds, so a missing competing phase is likelier than usual.", "r²SCAN puts Eu's filled 4f levels too high, which narrows the gap of a compound of divalent Eu or closes it, and its volume can be 5% too small. It also binds trivalent Eu too weakly, by about 0.6 eV for each Eu atom beyond its usual error, in our test against measurement.", "Francium has no stable isotope, so this crystal is radioactive.", "The formation energy isn't corrected for spin–orbit coupling.", "Beside the open 4f shell of trivalent Ce, Eu or Yb, the gap in r²SCAN+U usually opens at the 4f levels, and was 4 to 8 times too narrow in our tests on five oxides.", "r²SCAN+U can choose the wrong magnetic order, or give one to a crystal that really has none."], "caution": "Some of these results are doubtful; see the notes after them.", "values": {"formation_energy_eV_per_atom": -2.514, "energy_above_hull_meV_per_atom": 18, "band_gap_eV": 0.28, "gap_is_direct": true, "least_direct_gap_eV": 0.28, "density_g_per_cm3": 8.42, "volume_Å3_per_atom": 14.32, "magnetic_order": "ferromagnetic", "kind_of_order_is_decided_in_this_method": false, "net_moment_μB_per_formula_unit": 6.0, "band_gap_with_spin_orbit_eV": 0.28, "dimensions_of_bonding": 3, "is_polar": false, "nearest_neighbours_Å": {"W–O": 1.78, "Eu–O": 2.37, "Fr–O": 3.0}, "neighbours": {"Fr": "12 O at 3.00 to 3.42 Å [2 more O at 3.94 Å]", "Eu": "8 O (6 at 2.37 to 2.47 and 2 at 2.78 Å)", "W": "6 O at 1.78 to 2.31 Å [WO₆ octahedron, uneven bonds, angles 73 to 104°]", "O1": "2 W at 1.98 and 2.08 Å (107° apart), 1 Eu at 2.38 Å and 1 Fr at 3.16 Å", "O2": "1 W at 1.80 Å, 1 Eu at 2.37 Å and 2 Fr at 3.06 and 3.42 Å", "O3": "2 W at 1.78 and 2.31 Å (139° apart) and 2 Fr at 3.00 and 3.01 Å", "O4": "1 W at 1.84 Å, 2 Eu at 2.47 and 2.78 Å and 1 Fr at 3.14 Å"}, "shortest_distances_of_other_pairs_Å": {"W–W": 3.26, "Eu–W": 3.65, "Fr–W": 3.84, "Fr–Eu": 3.85}, "lowest_mixture_of_other_formulas": [{"formula": "Fr6W11O36", "space_group": "R-3c", "share_of_atoms": 0.552, "formation_energy_eV_per_atom": -2.301, "structure_is_by_analogy": true}, {"formula": "Eu2WO6", "space_group": "P2/c", "share_of_atoms": 0.375, "formation_energy_eV_per_atom": -2.924, "structure_is_by_analogy": true}, {"formula": "Fr2WO4", "space_group": "Pnma", "share_of_atoms": 0.073, "formation_energy_eV_per_atom": -2.27, "structure_is_by_analogy": true}], "energy_above_that_mixture_meV_per_atom": 18}, "structure": {"cell": {"a": 10.834, "b": 10.807, "c": 7.665, "beta": 130.03}, "sites": [["Fr", "4e", 0, 0.1959, 0.25], ["Eu", "4e", 0, 0.7729, 0.25], ["W", "8f", 0.1905, 0.4964, 0.7245], ["O", "8f", 0.0232, 0.3952, 0.9704], ["O", "8f", 0.1383, 0.0776, 0.7068], ["O", "8f", 0.183, 0.436, 0.4289], ["O", "8f", 0.2288, 0.1549, 0.1372]], "relaxed_in": "r²SCAN+U (U = 3 eV on W)", "before_relaxation": {"source": "a guess, made by putting other elements into another crystal's structure, with its cell estimated from like compounds, by learned potentials and a fit to DFT's volumes", "space_group": "C2/c", "cell": {"a": 10.944, "b": 10.84, "c": 7.678, "beta": 130.25}, "sites": [["Fr", "4e", 0, 0.1976, 0.25], ["Eu", "4e", 0, 0.7727, 0.25], ["W", "8f", 0.1924, 0.4962, 0.7252], ["O", "8f", 0.0221, 0.3945, 0.9694], ["O", "8f", 0.1358, 0.079, 0.702], ["O", "8f", 0.1848, 0.4358, 0.4331], ["O", "8f", 0.226, 0.1556, 0.1356]]}}, "notes_on_the_results": {"notes": ["Through its 8 O, Eu shares edges with 2 Eu and 2 W, and corners with 6 W. Through its 6 O, W shares edges with 1 Eu and 1 W, and corners with 3 Eu and 2 W (W–O–W 139°). That count leaves out Fr.", "The formation energy is relative to bcc Fr (a calculated form, as the solid has never been made), distorted bcc Eu (antiferromagnetic in r²SCAN), W's fitted energy and O₂'s fitted energy.", "Another structure of this formula, one built by analogy with a form of CsTmW₂O₈, in space group P-3m1, lies 21 meV per atom above the crystal.", "The relaxed crystal is itself among the listed phases, one built by analogy with a form of CsEuW₂O₈.", "Its Eu has a moment of about 6 μB, which marks it as trivalent, or nearly so. The real trivalent ion has no moment in its ground state, since its orbital moment, which is left out here, cancels its spin. r²SCAN+U also puts its one empty majority-spin 4f level at or just above the Fermi level, which closes any real gap or makes it far too narrow.", "The magnetic order is undecided, since the lowest states are too close to rank with confidence.", "Occupations of the d shells' natural orbitals, out of 1 for each spin, with U = 3 eV on W: W, 0.39, 0.38, 0.36, 0.35, 0.34 in both spins.", "The band gap is direct, at Γ. Both edges of the gap belong to the majority spin.", "Spin–orbit coupling changes the gap by at most a third, and on average narrows the direct gaps by under a third of the least one, so the bands are taken not to be inverted by it."]}, "run_times": {"relaxation_and_ground_state": ["r²SCAN+U single point (24 atoms, 3×3×3 k-mesh, spin-polarised): 16 min on 4 vCPUs (Intel Xeon).", "r²SCAN+U single point, 12 runs (spin-polarised): from 61 s (24 atoms, 128 k-points) to 12 min (24 atoms, 5×5×5 k-mesh) on 16 vCPUs, summing to 45 min.", "r²SCAN+U single point, 2 runs (48 atoms, spin-polarised, light settings): 10 min (32 k-points) and 19 min (30 k-points) on 32 vCPUs (Intel Xeon).", "r²SCAN+U relaxation, 2 runs (24 atoms, 60 k-points, spin-polarised): 6.3 min (4 steps) and 9.1 min (11 steps) on 16 vCPUs (Intel Xeon).", "r²SCAN+U relaxation (24 atoms, 5×5×5 k-mesh, spin-polarised, 8 steps): 27 min on 32 vCPUs (Intel Xeon).", "r²SCAN+U relaxation, with its SCF unconverged (24 atoms, 5×5×5 k-mesh, spin-polarised): 7.5 min on 16 vCPUs (Intel Xeon).", "r²SCAN+U single point with band energies, 3 runs (24 atoms, spin-polarised): from 77 s (5×5×5 k-mesh, bands at 5 k-points) to 3.5 min (5×5×5 k-mesh, bands at 135 k-points) on 16 vCPUs (Intel Xeon), summing to 6.8 min.", "r²SCAN+U+SOC single point with band energies, 2 runs (24 atoms, 45 k-points): 7.0 min (bands at 14 k-points) and 23 min (with a search for the band edges over many further k-points) on 16 vCPUs (Intel Xeon).", "Together these used 59 vCPU-hours."]}}